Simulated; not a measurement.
{"formula": "BaAgAuSiTe4", "space_group": "C2", "property": "piezoelectric response", "method": {"name": "r²SCAN+rVV10, from the Berry phases and stresses of strained cells, the Born charges and the vibrations at Γ, at 0 K, with the response to a field in r²SCAN", "program": "dft", "known_error": "In our tests of r²SCAN on three crystals like wurtzite, d₃₃ was 2 to 20% from the measured one, and a soft crystal's coefficients, or those whose electrons' and atoms' parts largely cancel, can be much further off."}, "notes": ["The coefficients are the independent ones of one domain, in Voigt's notation, with x along a and y in the plane of a and b. e is for a held strain, and d for a free crystal. Both change sign in the inverted crystal.", "The values leave out spin–orbit coupling.", "The remaining notes are on the crystal's structure and ground state.", "r²SCAN+rVV10 puts Cu's and Ag's filled d levels too high, so such a compound's gap is typically 0.6 to 1.1 eV too narrow, and can close."], "caution": "Some of these results are doubtful; see the notes after them.", "structure": {"cell": {"a": 10.66, "b": 8.776, "c": 7.334, "beta": 131.82}, "sites": [["Ag", "2a", 0, 0, 0], ["Ba", "2b", 0, 0.6621, 0.5], ["Au", "2a", 0, 0.3273, 0], ["Si", "2b", 0, 0.1592, 0.5], ["Te", "4c", 0.1858, 0.3233, 0.8836], ["Te", "4c", 0.1899, -0.0048, 0.494]], "relaxed_in": "r²SCAN+rVV10", "starting_structure": "a calculated one from the Open Quantum Materials Database"}, "values": {"largest_longitudinal_e_C_per_m2": null, "largest_longitudinal_d_pC_per_N": null, "largest_shear_d_pC_per_N": null, "size_of_hydrostatic_d_pC_per_N": null, "largest_longitudinal_g_mV_m_per_N": null, "largest_thickness_coupling_k2_percent": null, "largest_shear_thickness_coupling_k2_percent": null, "largest_clamped_film_e31f_C_per_m2": null, "largest_harvesting_figure_GPa": null, "e_C_per_m2": null, "d_pC_per_N": null}, "ground_state": {"method": "r²SCAN+rVV10", "program": "dft", "energy_above_hull_meV_per_atom": 33, "magnetic_order": "none"}, "notes_on_the_results": {"notes": ["No reliable coefficients were found. With the atoms free, the lowest eigenvalue of the elastic constants, which counts a shear's constant twice, is −6.9 GPa. That rests on the vibration at 9 cm⁻¹, a small error in which would change it greatly, so the calculation can't tell whether the crystal is mechanically stable. The lowest eigenvalue belongs to a strain in the proportions ε₄ = 0.8, ε₆ = 1, with x along a and y in the plane of a and b. What the strained cells gave in r²SCAN+rVV10 follows. Those numbers are for a cell that is held in this shape, and don't count as results. Elastic constants, with the atoms free and no field: C₁₁ = 62.5, C₁₂ = 20.0, C₁₃ = 23.8, C₂₂ = 35.5, C₂₃ = 20.5, C₃₃ = 59.9, C₄₄ = 8.2, C₅₅ = 11.7, C₆₆ = 3.3, C₁₅ = −14.0, C₂₅ = −0.6, C₃₅ = −10.7 and C₄₆ = −8.8 GPa. Piezoelectric stress coefficients, with x along a and y in the plane of a and b: e₁₄ = 0.14, e₁₆ = 0.05, e₂₁ = −0.09, e₂₂ = 0.01, e₂₃ = −0.12, e₂₅ = −0.05, e₃₄ = 0.07 and e₃₆ = 0.11 C/m².", "The lowest vibration at Γ, at 9 cm⁻¹, is too near zero to tell whether the crystal would distort."]}, "run_times": {"this_property": ["r²SCAN+rVV10 finite-difference Γ-point phonons with their ground state, 2 runs (8 atoms): 3.9 min (180 k-points) and 15 min (648 k-points) on 16 vCPUs (AMD EPYC).", "r²SCAN DFPT permittivity and Born charges with their ground state (8 atoms, 180 k-points, 9×9×9 k-mesh for the density and further k-points of its own for the field's response): 2.4 min on 16 vCPUs (AMD EPYC).", "r²SCAN+rVV10 single point with Berry-phase polarisation, 9 runs (8 atoms, 7×7×7 k-mesh): 20 to 33 s each on 16 vCPUs (AMD EPYC), summing to 3.8 min.", "Together these used 6.8 vCPU-hours."]}}